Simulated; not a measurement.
{"step": "Mo(CH2CHCH2)Cp(CO)2* + O* → Mo(CH2CHCH2)Cp(CO)* + CO2*", "abbreviations": {"Cp": "cyclopentadienyl, C5H5"}, "face": "Mo(110)", "about": "Part of a network of reactions for the thermal atomic layer deposition of Mo on itself. The slab was cut from the crystal at rev-vdW-DF2's lattice (a = 3.149 Å), and is 6.7 Å thick, with its lowest 50% of atoms held. In rev-vdW-DF2's tests of this slab with Cl, CO and an adatom, a finer k-mesh than the energies' moved an energy of adsorption by up to 0.03 eV (1.5%), a wider cell (where the site was the same) by 0.02 eV (0.8%), and more held layers by 0.02 eV (0.9%), where the percentages are of those energies' mean size. ", "method": "Plane-wave PAW DFT in our DFT code. rev-vdW-DF2 made the structures and vibrations, from starts that learned potentials proposed, and r²SCAN+rVV10, optB88-vdW and RPBE are single points on those structures. optB88-vdW is close kin to rev-vdW-DF2, so their agreement shows little, and RPBE has no dispersion, so it binds large fragments too weakly. A star marks what is adsorbed. Each fragment is alone in its cell on a clean face, where a film that grows is crowded and rough. Energies are electronic, with no zero-point energy unless they say so. The slab is Mo100, with its lowest 50 atoms held, in a cell of 1.75 nm² by 25 Å, with a dipole correction. Its k-mesh is 2×2 shifted for structures and 3×3 for energies, which are extrapolated from a Gaussian smearing of 0.2 eV. Each energy had a search for lower electronic states. rev-vdW-DF2's also tested for a magnet, and the other methods have spin only where it found one. Wavenumbers are with the slab held still, so by the reduced mass the stretch of a bond to one of its atoms is too low, by up to about half where that atom is much the lighter. Reactants and products are each at their lowest found, and apart, from runs that aren't among those timed here. For a metal complex that any cycle doses, a whole silane, H2, O2, O3 and N2O, that is only among the forms in which it lands from the gas. Atoms count as bonded within 1.22 times the sum of their covalent radii plus 0.1 Å, and hollows of different stacking aren't told apart.", "search": "The learned potential PET-MAD began 36 scans and 80 guesses with the bonds half made, and refined the lowest, which it also tried at 24 other places. Another learned potential climbed from 32 copies of the lowest tops. DFT tried 1 of the lowest paths, and a lower one may exist. Moves between sites and conformers are taken to be faster than the step. One calculator jumped between all these structures, which is the likely cause of any warning on its trajectory's energy.", "known_errors": ["Against 15 barriers of small molecules on Ru, Rh, Ir and NiAl, derived from measurements (three are those of functionals that match molecular beams, one of them RPBE), the mean absolute error was 0.41 eV (46% of the mean size) in rev-vdW-DF2, 0.50 (55%) in r²SCAN+rVV10, 0.35 (39%) in optB88-vdW and 0.16 (18%) in RPBE. On average rev-vdW-DF2 put the 7 from the gas 0.56 eV (77%) too low, the 5 splittings on the surface 0.29 eV (31%) too low and the 3 recombinations 0.28 eV (22%) too high. In rev-vdW-DF2, 29 differences between them of over 0.2 eV (0.87 on average) were 58% off, and 86% had the right sign. So rev-vdW-DF2 missed our pass mark (0.2 eV and 25%, with differences under 50% off and 85% right in sign). RPBE met it. Trends between faces are barely tested. No measured case had a halogen, a precursor or a large ligand, or was on Mo or a silicide.", "In all 26 whole reactions that were checked against tabulated enthalpies (of metal halides, carbonyls and RuO₄), all four methods put the way from the gaseous precursor to the film too far uphill, by a mean 1.6 to 1.9 eV a molecule (47% to 57% of the mean size). Their spread doesn't show this error, and how it's shared among the steps is unknown.", "A random 162 steps were searched again on PET-MAD alone, about three times as hard and from another seed. In rev-vdW-DF2 its top was over 0.1 eV lower (about 14% of a typical barrier) in 24, and that much higher in 11. Only 10 of the lower ones were converged saddles that lead to the products, and those were at most 0.5 eV lower.", "As a test of the program alone, VASP made r²SCAN+rVV10 single points on the same structures for 1099 steps of smaller fragments without spin. Its barriers differed from our DFT code's by a mean 0.004 eV (0.6% of their mean size), and by at most 0.03."], "outcome": "The top is a saddle that was converged on DFT's forces, with a negative curvature along its mode. DFT relaxations from its two sides gave the structures before and after it. Those could stop at 0.05 eV/Å, so either may be a shelf and no true minimum.", "top_above_the_reactants_eV": {"rev-vdW-DF2": 1.89, "r²SCAN+rVV10": 1.96, "optB88-vdW": 1.88, "RPBE": 1.85, "range": "0.11 eV, 6% of their mean size (0.08 eV without RPBE)"}, "reaction_energy_eV": {"rev-vdW-DF2": 1.46, "r²SCAN+rVV10": 1.5, "optB88-vdW": 1.41, "RPBE": 1.3, "range": "0.20 eV, 14% of their mean size (0.09 eV without RPBE)", "signs": "agree"}, "rates": {"about": "By transition-state theory, at kT/h over the highest in free energy of the top and the two sides, with no tunnelling, diffusion or count of equivalent paths. Where two fragments meet, a constant is per site, and is to be multiplied by both coverages. The adsorbate's atoms vibrate harmonically on a rigid slab, with imaginary modes and those under 50 cm⁻¹ raised to that, which understates the entropy of what is loosely bound.", "°C": [200, 300, 400], "forward": {"rev-vdW-DF2_zero_point_change_to_the_top_eV": -0.03, "rev-vdW-DF2_prefactor_over_the_top_at_300_°C_per_s": "1.6e+13", "log10_rate_constant_per_s": {"rev-vdW-DF2": [-6.7, -3.2, -0.7], "r²SCAN+rVV10": [-7.4, -3.7, -1.2], "optB88-vdW": [-6.5, -3.0, -0.6], "RPBE": [-6.2, -2.8, -0.4], "range": [1.2, 0.9, 0.8], "range_without_RPBE": [0.9, 0.7, 0.6]}}, "backward": {"rev-vdW-DF2_zero_point_change_to_the_top_eV": -0.07, "rev-vdW-DF2_prefactor_over_the_top_at_300_°C_per_s": "5.3e+12", "log10_rate_constant_per_s": {"rev-vdW-DF2": [8.8, 9.5, 10.0], "r²SCAN+rVV10": [8.6, 9.4, 9.9], "optB88-vdW": [8.5, 9.3, 9.8], "RPBE": [7.7, 8.6, 9.2], "range": [1.1, 0.9, 0.8], "range_without_RPBE": [0.3, 0.2, 0.2]}}}, "in_rev-vdW-DF2": {"apart": {"Mo(CH2CHCH2)Cp(CO)2*": "Mo to 4 Mo; C to 3 Mo (×3); H to 1 Mo; C to 1 Mo; C to 2 Mo; O to 1 Mo; O to 2 Mo", "O*": "O to 3 Mo", "Mo(CH2CHCH2)Cp(CO)*": "Mo to 4 Mo; C to 2 Mo (×2); H to 1 Mo; C to 1 Mo; C to 3 Mo; O to 2 Mo", "CO2*": "O to 2 Mo (×2); C to 2 Mo"}, "along_the_path": {"before": {"eV_against_the_top_on_the_structures_mesh": -1.99, "parting_Mo1–C22_Å": 2.09, "forming_C22–O24_Å": 3.91, "bonded": "Mo to 4 Mo; C to 3 Mo (×3); H to 1 Mo; C to 1 Mo; C to 2 Mo; O to 2 Mo (×2); O to 3 Mo"}, "top": {"eV_against_the_top_on_the_structures_mesh": 0.0, "parting_Mo1–C22_Å": 4.76, "forming_C22–O24_Å": 1.75, "bonded": "Mo to 4 Mo; C to 3 Mo (×3); H to 1 Mo (×2); C to 1 Mo; C to 2 Mo; O to 2 Mo (×2); O to 1 Mo"}, "after": {"eV_against_the_top_on_the_structures_mesh": -0.3, "parting_Mo1–C22_Å": 5.13, "forming_C22–O24_Å": 1.38, "bonded": "Mo to 4 Mo; C to 3 Mo (×3); H to 1 Mo (×2); C to 1 Mo; C to 2 Mo; O to 2 Mo (×2); O to 1 Mo"}}, "at_the_top": {"bonds_to_the_slab_Å": {"Mo1–Mo(s)": [2.57, 2.82, 3.07, 3.29], "C2–Mo(s)": [2.35, 2.36, 2.41], "H3–Mo(s)": [2.08], "C5–Mo(s)": [2.21], "C7–Mo(s)": [2.26, 2.46], "H8–Mo(s)": [2.04], "C20–Mo(s)": [2.1, 2.4, 2.41], "O21–Mo(s)": [2.15, 2.37], "C22–Mo(s)": [2.08, 2.31, 2.67], "O23–Mo(s)": [2.36], "O24–Mo(s)": [2.04, 2.08]}, "own_bonds_Å": {"C2–H3": 1.15, "Mo1–C5": 2.49, "C2–C5": 1.51, "C5–C7": 1.46, "C7–H8": 1.16, "Mo1–C10": 2.39, "Mo1–C12": 2.38, "C10–C12": 1.42, "Mo1–C14": 2.34, "C12–C14": 1.43, "Mo1–C16": 2.33, "C14–C16": 1.43, "Mo1–C18": 2.35, "C10–C18": 1.43, "C16–C18": 1.42, "Mo1–C20": 2.04, "C20–O21": 1.35, "C22–O23": 1.23, "C22–O24": 1.75}, "bader_charge_e": -3.23, "bader_charges_e": {"Mo1": 0.88, "C2": -0.44, "C5": -0.31, "C7": -0.37, "C10": -0.14, "C12": -0.11, "C14": -0.12, "C16": -0.11, "C18": -0.14, "C20": -0.19, "O21": -1.1, "C22": 0.56, "O23": -1.15, "O24": -0.95}, "work_function_eV": {"clean": 4.84, "with_it": 4.19}, "d_band_centre_of_the_bonded_atoms_when_clean_eV": -0.2, "largest_move_of_a_slab_atom_Å": 0.22, "wavenumbers_cm-1": "385i 63 87 106 109 130 140 159 177 179 213 223 225 252 293 308 318 323 344 349 361 385 395 419 437 444 479 546 576 585 593 636 649 700 785 801 813 822 833 891 904 911 958 995 1005 1045 1052 1054 1055 1093 1103 1111 1117 1219 1244 1300 1315 1346 1354 1406 1419 1497 2285 2393 2804 2994 3016 3124 3137 3149 3166 3177", "structure_Å": "Mo1 0.00 0.00 2.25; C2 -1.26 -3.44 1.77; H3 -2.22 -4.03 2.02; H4 -0.44 -4.01 2.28; C5 -1.40 -2.05 2.34; H6 -1.03 -1.92 3.36; C7 -2.64 -1.38 1.95; H8 -3.55 -2.09 1.98; H9 -2.86 -0.47 2.52; C10 0.75 -0.81 4.37; H11 0.63 -1.85 4.67; C12 1.88 -0.30 3.68; H13 2.76 -0.86 3.38; C14 1.66 1.10 3.47; H15 2.36 1.79 3.01; C16 0.39 1.44 4.03; H17 -0.05 2.43 4.04; C18 -0.18 0.25 4.58; H19 -1.14 0.18 5.08; C20 -0.76 1.75 1.52; O21 -1.08 3.02 1.83; C22 4.71 -0.36 1.61; O23 4.33 0.59 2.31; O24 6.45 -0.42 1.53; Mo(s) -0.94 -1.70 0.21; Mo(s) -1.85 0.86 -0.04; Mo(s) 1.84 -1.64 0.07; Mo(s) 0.98 0.93 0.07; Mo(s) -2.70 -4.25 0.01; Mo(s) 0.06 -4.26 0.02; Mo(s) -3.74 -1.62 0.00; Mo(s) 0.06 3.46 0.05; Mo(s) -2.67 3.53 0.14; Mo(s) 4.50 -1.71 0.05; Mo(s) 3.64 1.00 0.08; Mo(s) 6.41 0.97 0.04; Mo(s) 7.31 -1.65 0.08"}}, "notes": ["Whatever has over nine atoms other than H is in a wider cell than the rest. Each energy is taken against its own cell's clean slab."], "run_times": ["a search for a fragment's poses with the learned potential PET-MAD (123 atoms): 1,533 s on 16 vCPUs (AMD EPYC).", "a search for a step's saddles with the learned potential PET-MAD (124 atoms): 6,609 s on 16 vCPUs (AMD EPYC).", "rev-vdW-DF2 search for a saddle and its ends in our DFT code, with the learned potential PET-MAD choosing the steps (124 atoms): 2,823 s on 16 vCPUs (AMD EPYC).", "rev-vdW-DF2 relaxation of a slab in our DFT code (100 atoms): 112 s on 16 vCPUs (AMD EPYC).", "rev-vdW-DF2 single point on a slab in our DFT code, with a search for lower electronic states, 3 runs (100 to 124 atoms): 64 to 977 s each on 16 vCPUs (AMD EPYC).", "r²SCAN+rVV10 single point on a slab in our DFT code, with a search for lower electronic states, 2 runs (100 to 124 atoms): 253 to 420 s each on 16 vCPUs (AMD EPYC).", "optB88-vdW single point on a slab in our DFT code, with a search for lower electronic states, 2 runs (100 to 124 atoms): 78 to 380 s each on 16 vCPUs (AMD EPYC).", "RPBE single point on a slab in our DFT code, with a search for lower electronic states, 2 runs (100 to 124 atoms): 63 to 158 s each on 16 vCPUs (AMD EPYC).", "searches for saddles and their ends with a learned potential, and not DFT (124 atoms): 37 s on one shared H100.", "rev-vdW-DF2 force constants of an adsorbate by finite differences in our DFT code, 4 runs (124 atoms): 1,705 to 2,227 s each on 16 vCPUs (AMD EPYC)."]}